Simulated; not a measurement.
{"formula": "Ca3VN3", "space_group": "Cmcm", "property": "electronic permittivity and Born charges", "method": {"name": "HSE06 perturbation theory, with the ions held, on the structure from r²SCAN", "program": "dft", "known_error": "In our tests of HSE06 on 19 crystals without moments, the electronic permittivity was typically 2% from the measured one, and at worst 35% too low."}, "notes": ["The indices and the reflectance, at normal incidence, hold well below the gap and above the vibrations, and the polarisability is by Clausius and Mossotti's relation. A single permittivity is a mean over directions, and the single index and the reflectance follow from the mean electronic permittivity. The principal indices are listed lowest first, and the birefringence is their spread.", "Tensors have x along a and y in the plane of a and b, and a Born tensor is that of the atom at its site's listed position, with a row for each direction of the field. An element's sites are numbered in the structure's order.", "The structure's stability wasn't tested in HSE06."], "caution": "Some of these results are doubtful; see the notes after them.", "structure": {"cell": {"a": 8.489, "b": 10.33, "c": 5.053}, "sites": [["Ca", "4c", 0, 0.1082, 0.25], ["Ca", "8g", 0.2139, 0.3848, 0.25], ["V", "4c", 0, 0.6973, 0.25], ["N", "4c", 0, 0.8728, 0.25], ["N", "8g", 0.1928, 0.6241, 0.25]], "relaxed_in": "r²SCAN", "starting_structure": "a measured one from the Crystallography Open Database"}, "values": {"electronic_permittivity": 6.32, "refractive_index": 2.51, "principal_refractive_indices": [2.268, 2.346, 2.881], "birefringence": 0.614, "reflectance_below_the_gap": 0.186, "electronic_polarisability_Å3_per_formula_unit": 16.9, "electronic_permittivity_tensor": [[5.5, 0, 0], [0, 5.14, 0], [0, 0, 8.3]], "born_charges_e": [{"site": "Ca1", "mean": 2.66, "tensor": [[2.89, 0, 0], [0, 2.32, 0], [0, 0, 2.77]]}, {"site": "Ca2", "mean": 2.27, "tensor": [[1.94, -0.62, 0], [-0.37, 2.19, 0], [0, 0, 2.69]]}, {"site": "V", "mean": 0.12, "tensor": [[2.77, 0, 0], [0, 1.94, 0], [0, 0, -4.35]]}, {"site": "N1", "mean": -2.51, "tensor": [[-2.29, 0, 0], [0, -4.08, 0], [0, 0, -1.15]]}, {"site": "N2", "mean": -2.41, "tensor": [[-3.62, 0.76, 0], [0.78, -2.28, 0], [0, 0, -1.32]]}]}, "ground_state": {"method": "r²SCAN", "program": "dft", "energy_above_hull_meV_per_atom": 0, "magnetic_order": "none"}, "notes_on_the_results": {"notes": ["Where the gap without exact exchange is narrow or closed, as it is here, HSE06's electronic permittivity can be far off.", "The remaining notes are on the crystal's structure and ground state.", "At its size, the gap in r²SCAN is typically 20 to 40% too narrow, by our tests, and can be under half the real one."]}, "run_times": {"this_property": ["HSE06 single point (14 atoms, 48 k-points): 45 s on 16 vCPUs (AMD EPYC).", "HSE06 DFPT permittivity and Born charges with their ground state (14 atoms, 48 k-points, 128-point k-mesh for the field's response in a reduced basis, 12-point k-mesh for the exact exchange in that response): 28 min on 16 vCPUs (AMD EPYC).", "Together these used 7.7 vCPU-hours."]}}